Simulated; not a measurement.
{"formula": "SrCuGe3", "space_group": "I4mm", "property": "relaxed structure and formation energy", "method": {"name": "r²SCAN", "program": "dft", "known_error": "On alloys and other crystals with few anions or none in our tests, it missed measured formation enthalpies by 0.05 eV per atom and volumes by 1.5% on average. Its competing phases and elements may have used any of our builds. Put on one zero, their energies agreed within 0.13 meV per atom in nine of ten, but about one magnetic run in fifty ended in another state."}, "notes": ["A learned potential took the relaxation's first steps, and DFT finished it. No distortion of lower symmetry was looked for, except any that an order of spins or orbitals brings, so the crystal may be unstable against one.", "The hull is built from a list of measured and predicted phases of these elements, in the same method. Most of those were relaxed by a learned potential and then loosely by DFT, which in a few left the potential's cell as it was.", "In our tests the cohesive energies of 22 transition metals missed by 0.4 eV per atom on average, and a compound carries its elements' errors in proportion.", "The states at the Fermi level are averaged over about 0.1 eV.", "A label such as Ge1 counts that element's sites, in the structure's order.", "The formation energy is relative to fcc Sr (ferromagnetic in r²SCAN, unlike the real metal; the moments lower that metal by about 8 meV per Sr atom), fcc Cu and diamond Ge.", "Our list of phases has no other structure of this formula, so none was compared."], "structure": {"cell": {"a": 4.457, "c": 10.036}, "sites": [["Sr", "2a", 0, 0, 0], ["Cu", "2a", 0, 0, 0.358], ["Ge", "2a", 0, 0, 0.6015], ["Ge", "4b", 0, 0.5, 0.2487]], "relaxed_in": "r²SCAN", "before_relaxation": {"source": "a calculated one from the Alexandria database", "space_group": "I4mm", "cell": {"a": 4.522, "c": 10.094}, "sites": [["Sr", "2a", 0, 0, 0], ["Cu", "2a", 0, 0, 0.3584], ["Ge", "2a", 0, 0, 0.602], ["Ge", "4b", 0, 0.5, 0.2487]]}}, "values": {"formation_energy_eV_per_atom": -0.339, "energy_above_hull_meV_per_atom": 42, "cohesive_energy_eV_per_atom": 3.8, "band_gap_eV": 0.0, "states_at_fermi_level_per_eV_per_atom": 0.2, "unenhanced_sommerfeld_coefficient_mJ_per_K2_per_mol_of_atoms": 0.48, "density_g_per_cm3": 6.15, "volume_Å3_per_atom": 19.94, "magnetic_order": "none", "dimensions_of_bonding": 3, "is_polar": true, "nearest_neighbours_Å": {"Cu–Ge": 2.44, "Sr–Ge": 3.31}, "neighbours": {"Sr": "12 Ge (4 at 3.31, 4 at 3.35 and 4 at 3.37 Å) and 5 Cu (4 at 3.46 and 1 at 3.59 Å) [1 more Ge at 4.00 Å]", "Cu": "5 Ge (1 at 2.44 and 4 at 2.48 Å) and 5 Sr (4 at 3.46 and 1 at 3.59 Å)", "Ge1": "1 Cu at 2.44 Å, 4 Ge at 2.67 Å and 4 Sr at 3.31 Å", "Ge2": "2 Cu at 2.48 Å, 2 Ge at 2.67 Å and 4 Sr (2 at 3.35 and 2 at 3.37 Å) [4 more Ge at 3.15 Å]"}, "lowest_mixture_of_other_formulas": [{"formula": "Sr2CuGe3", "space_group": "Fmmm", "share_of_atoms": 0.4, "formation_energy_eV_per_atom": -0.617, "structure_is_from": "Alexandria"}, {"formula": "SrCu2Ge2", "space_group": "I4/mmm", "share_of_atoms": 0.333, "formation_energy_eV_per_atom": -0.403, "structure_is_from": "the Materials Project"}, {"formula": "Ge", "share_of_atoms": 0.267}], "energy_above_that_mixture_meV_per_atom": 42}, "notes_on_the_results": {"notes": ["The relaxed crystal is itself among the listed phases, one from Alexandria.", "No moments survive from a start with parallel spins."]}, "run_times": {"relaxation_and_ground_state": ["The learned potential PET-MAD, first guess at the structure, which DFT may not use (5 atoms): 9 s on 4 vCPUs (Intel Xeon).", "r²SCAN single point, 4 runs (5 atoms): from 9 s (864 k-points) to 19 s (5×5×5 k-mesh, spin-polarised) on 4 vCPUs, summing to 49 s.", "r²SCAN relaxation, 2 runs (5 atoms): 19 s (864 k-points, 6 steps) and 36 s (400 k-points, 5 steps) on 4 vCPUs.", "r²SCAN single point with band energies (5 atoms, 512 k-points, bands at 199 k-points): 29 s on 4 vCPUs (Intel Xeon Platinum 8488C).", "Together these used 9.5 vCPU-minutes."]}}